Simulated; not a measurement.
{"formula": "Ca4As2O", "space_group": "I4/mmm", "property": "lattice thermal conductivity", "of": {"temperature_K": 300}, "method": {"name": "the phonons' Boltzmann equation with three-phonon, four-phonon and isotope scattering, and wave-like tunnelling between branches, on forces from r²SCAN", "program": "The DFT code, phono3py 4.13 and FourPhonon 1.3, with our own scripts for the force constants", "known_error": "In our tests near 300 K, some in PBEsol, crystals that were too anharmonic for this method or had imaginary modes came out at 0.3 to 4 times the measured value."}, "notes": ["The crystal is taken as perfectly ordered, and any mixing of its elements on one kind of site, as in a solid solution, would usually lower the conductivity, and greatly if their masses differ widely.", "An element's sites are numbered in the order in which the structure lists them.", "Wavevectors q are in the reciprocal axes of the conventional cell.", "The remaining notes are on the crystal's structure and ground state.", "The gap in r²SCAN is typically 20 to 30% too narrow, by our tests."], "caution": "Some of these results are doubtful; see the notes after them.", "structure": {"cell": {"a": 4.534, "c": 15.389}, "sites": [["Ca", "4c", 0, 0.5, 0], ["Ca", "4e", 0, 0, 0.1713], ["As", "4e", 0, 0, 0.363], ["O", "2a", 0, 0, 0]], "relaxed_in": "r²SCAN", "starting_structure": "a calculated one from the Materials Project"}, "values": {"conductivity_W_per_m_K": null}, "ground_state": {"method": "r²SCAN", "program": "dft", "energy_above_hull_meV_per_atom": 0, "magnetic_order": "none"}, "notes_on_the_results": {"notes": ["The conductivity isn't settled, since at 300 K the calculated widths of its phonons are on average 10.8% of their frequencies, and we trust this perturbation theory only up to 8%. Without four-phonon scattering, whose calculated rates are unsure once they are so high, the mean width would be 3.5%. The fitted force constants give no imaginary phonon.", "The solution itself came to 2.19 W/(m K), as a mean over directions. That and the figures below may be far off, and count as no values. In our tests, crystals that were too anharmonic mostly came out at 0.4 to 0.9 times their measured conductivities, but CuI at 4 times. The force constants were fitted to the forces in 98 randomly displaced supercells, with Born charges found by perturbation theory with r²SCAN.", "By direction, the solution came to 2.41 W/(m K) in the plane of a and b, and 1.75 along c.", "The heat capacity is 1.69 MJ/(m³ K). In displacements as large as classical thermal motion's, the cubic forces are 15% of the harmonic ones. The strongest bonds set that figure, which says little of a loosely held atom. Over all the modes, most of which carry little heat, the phonons' widths are on average 10.8% of their frequencies, and would be 3.5% without four-phonon scattering. Four-phonon collisions make 24% of the scattering of those that carry the heat.", "Half of the heat is carried by phonons below 62 cm⁻¹, and nine tenths below 281, in a spectrum that reaches 488 and whose widest gap runs from 386 to 429. Half is carried by free paths of over 15 nm, in modes that hold 0.95% of the heat capacity. Half is carried by phonons that are faster than 3.2 km/s, and half by those that live longer than 4.6 ps. These medians follow whichever modes still carry the heat, so more scattering can raise them.", "By frequency, in steps of 50 cm⁻¹ from zero, the shares of the heat are 43, 22, 13, 5, 5, 4 and 4%, with 5% above 350. By branch, counted from the lowest at each wavevector, the first 6 carry 16, 31, 16, 3, 2 and 2%, and the other 15 together 30%.", "These are the 8 modes with the largest shares of the heat on this mesh of 1,690 wavevectors, each with its number of equivalent wavevectors, its frequency, speed and lifetime, and their joint share: branch 3 at q = (1/13, 0, 1/5), ×8, 42 cm⁻¹, 5.7 km/s, 15 ps, 5.0%; branch 3 at q = (1/13, 0, 0), ×4, 35 cm⁻¹, 6.0 km/s, 18 ps, 4.4%; branch 2 at q = (1/13, 0, 0), ×4, 20 cm⁻¹, 3.5 km/s, 48 ps, 3.9%; branch 1 at q = (0, 0, 1/5), ×2, 15 cm⁻¹, 3.4 km/s, 110 ps, 2.8%; branch 2 at q = (0, 0, 1/5), ×2, 15 cm⁻¹, 3.4 km/s, 110 ps, 2.8%; branch 1 at q = (1/13, 0, 1/5), ×8, 25 cm⁻¹, 3.4 km/s, 20 ps, 2.4%; branch 2 at q = (1/13, 1/13, 1/5), ×8, 35 cm⁻¹, 3.7 km/s, 17 ps, 2.2%; branch 2 at q = (2/13, 1/13, 1/5), ×16, 49 cm⁻¹, 3.4 km/s, 10 ps, 1.8%. The modes nearest Γ also stand for the longer waves that the mesh misses, so their shares, and those of the lowest frequencies, depend on the mesh. The four-phonon rates are sampled at random, so the lifetime and share of a mode that is scattered mostly that way can be far off.", "It would be 53% higher without four-phonon scattering, 1% higher with one isotope of each element, and the same by relaxation times. The rise without four-phonon scattering is more than those collisions' share suggests, partly since it rests on modes with little other scattering, which are sampled coarsely. Tunnelling between modes gives 13% of it, or 0.29 W/(m K), which is left out of the shares of the heat above. Our own correction for the longest sound waves, which phono3py's mesh samples poorly, gives 10% of the conductivity. In grains of 100 nm, whose walls scatter every phonon, it is 1.72 W/(m K), or 79% as much. Of the heat in those grains, tunnelling aside, half is carried below 91 cm⁻¹ and nine tenths below 312, and the lowest three branches carry 52%. With the bulk crystal's tunnelling, the conductivity within such a grain is 1.94 W/(m K) along a, 1.94 along b and 1.28 along c. Tunnelling isn't calculated again for the mean values without four-phonon scattering, with one isotope of each element and in grains, but is held at 0.29 W/(m K).", "By the fitted force constants, the lowest optical mode at Γ is 107 cm⁻¹, moving the atoms mostly perpendicular to c, with 97% of its kinetic energy on As; and the lowest mode of the waves that double the cell, at the zone-boundary point q = (0, 0, 1), is 56 cm⁻¹, moving the atoms mostly perpendicular to c, with 56% of its kinetic energy on As and 39% on Ca (31% on Ca1).", "At 300 K its phonons are strongly damped. Heat then also shifts their frequencies, which is left out, and can change the value by a third or more.", "A separate calculation of its harmonic spectrum, by frozen waves, found no imaginary mode at its own wavevectors."]}, "run_times": {"this_property": ["Drawing of randomly displaced supercells: 2 s on 4 vCPUs (AMD EPYC).", "r²SCAN single point, 90 runs: from 14 s (21 atoms, 12 k-points) to 44 s (35 atoms, 2×2×2 k-mesh) on 4 vCPUs (AMD EPYC), summing to 38 min.", "r²SCAN single point, 12 runs: from 11 s (21 atoms, 36 k-points) to 29 s (35 atoms, 3×3×3 k-mesh) on 16 vCPUs (AMD EPYC), summing to 3.2 min.", "r²SCAN DFPT permittivity and Born charges with their ground state (7 atoms, 100 k-points, 600-point k-mesh for the density and further k-points of its own for the field's response): 68 s on 4 vCPUs (AMD EPYC).", "phono3py and FourPhonon, phonon Boltzmann transport with three-phonon scattering and randomly sampled four-phonon processes, after a fit of force constants to given forces (7 atoms, 1,690 three-phonon q-points): 4.8 min on 16 vCPUs (AMD EPYC).", "Together these used 4.7 vCPU-hours."]}}